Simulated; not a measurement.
{"material": "amorphous Zr₇₁Ti₁₄Al₉Hf₆ oxide", "nominal_atomic_percent": {"Al": 3.05, "Hf": 2.03, "O": 66.16, "Ti": 4.74, "Zr": 24.03}, "how_its_cells_were_made": "The learned potential PET-MAD-S 1.6 cooled 6 melts of about 100 atoms (starting temperature 3500 to 3900 K) at 78 to 250 K/ps, with its pressure corrected to DFT's, to 45% of their starting temperature, and then to 300 K in a few ps. VASP, in r²SCAN+rVV10 without spin, then relaxed each glass's atoms and volume at 0 K. Springs kept the hot anions from pairing. So fast a quench leaves more disorder than a real glass has, and the composition may really crystallise or unmix.", "cell": "Number 2 of 6. One cell's values scatter about the glass's.", "atoms_in_the_cell": {"Al": 4, "Hf": 2, "O": 66, "Ti": 4, "Zr": 24}, "structure": {"method": "A learned potential's quench, last relaxed in r²SCAN+rVV10 by our DFT code.", "cubic_cell_side_angstrom": 10.572, "positions_angstrom": {"Al": [[6.89, 6.08, 7.89], [6.18, 1.31, 4.53], [4.06, 0.65, 6.85], [8.37, 6.5, 4.27]], "Hf": [[0.5, 3.83, 3.47], [7.47, 1.04, 7.11]], "O": [[7.73, 2.78, 3.3], [3.5, 10.37, 3.31], [4.41, 7.43, 10.02], [7.96, 1.02, 5.05], [8.24, 1.31, 0.94], [4.45, 4.78, 5.57], [5.63, 2.55, 1.1], [6.01, 2.06, 8.17], [10.12, 6.8, 0.4], [4.95, 2.15, 3.5], [10.53, 1.87, 2.18], [0.08, 4.77, 7.2], [8.83, 2.53, 7.1], [7.56, 8.47, 0.34], [9.54, 5.01, 4.52], [9.42, 7.31, 5.55], [10.44, 1.08, 10.04], [0.01, 0.15, 4.13], [7.87, 9.59, 6.69], [10.39, 4.12, 9.53], [4.67, 4.94, 3.03], [1.95, 1.9, 4.0], [3.6, 6.91, 7.62], [10.54, 4.35, 1.57], [7.84, 4.84, 6.88], [3.86, 5.09, 0.31], [2.34, 3.93, 2.49], [2.69, 10.36, 6.03], [0.81, 6.2, 3.52], [3.88, 7.37, 3.3], [6.9, 7.82, 4.23], [0.08, 10.34, 6.8], [8.87, 9.73, 2.21], [8.18, 3.05, 9.5], [2.03, 9.38, 9.04], [1.73, 4.38, 5.08], [4.69, 9.51, 7.91], [7.68, 0.21, 9.08], [0.79, 7.51, 7.57], [7.96, 4.36, 1.09], [1.15, 2.2, 7.62], [8.17, 5.75, 9.14], [6.69, 7.83, 8.41], [7.06, 5.21, 4.15], [0.44, 9.27, 0.74], [1.49, 8.95, 3.12], [6.32, 6.4, 1.61], [6.38, 2.75, 5.73], [2.02, 6.92, 1.11], [5.64, 0.29, 5.97], [6.23, 6.67, 6.34], [6.48, 0.11, 3.08], [3.18, 4.18, 8.01], [1.88, 3.03, 10.11], [1.9, 7.78, 5.4], [5.39, 0.28, 10.51], [5.52, 5.06, 8.48], [3.74, 2.28, 6.05], [5.2, 8.9, 1.48], [4.38, 8.31, 5.48], [8.77, 7.08, 2.6], [2.77, 0.78, 0.99], [1.83, 5.8, 9.36], [9.69, 8.73, 9.1], [10.09, 2.56, 4.78], [3.49, 1.17, 8.45]], "Ti": [[3.8, 5.78, 8.98], [3.07, 8.75, 4.19], [8.99, 4.15, 8.22], [1.36, 3.87, 8.3]], "Zr": [[0.91, 1.26, 5.76], [5.72, 8.95, 9.83], [3.48, 3.48, 4.22], [6.06, 8.68, 6.58], [9.2, 10.09, 0.04], [4.96, 3.53, 7.12], [4.74, 0.64, 1.87], [0.91, 7.77, 9.73], [9.66, 8.74, 7.08], [8.18, 6.28, 0.53], [8.27, 3.51, 5.27], [2.66, 8.59, 7.19], [0.65, 6.13, 5.62], [2.0, 0.97, 9.61], [5.28, 6.32, 4.57], [6.69, 1.82, 10.1], [1.5, 0.38, 2.64], [7.06, 8.72, 2.42], [1.8, 4.75, 0.67], [8.91, 0.96, 3.24], [4.27, 6.76, 1.39], [9.67, 2.82, 0.42], [0.28, 7.58, 2.23], [6.41, 4.03, 2.35]]}}, "density": {"method": "The volume that VASP's r²SCAN+rVV10 gave after the learned potential's quench.", "known_error": "It was 4% from the measured density (root mean square) in 45 oxide glasses and dense films.", "g_per_cm3": 5.48}, "thermal_conductivity": {"method": "Calculated by the harmonic theory of Allen and Feldman, in r²SCAN+rVV10 without spin, by our plane-wave PAW DFT code. That relaxed the cell's atoms again at its volume, to 0.003 eV/Å, and found its force constants by perturbation theory, at 500 eV and Γ. They were interpolated to 4×4×4 wavevectors, with the long-ranged forces of the Born charges. A mode's diffusivity sums its couplings to the others by the heat flux, and we gave that sum's delta function a Gaussian's standard deviation of 1.2 meV, which is four spacings of the lower half of the modes. The modes have Bose–Einstein statistics, and the structure is frozen at every temperature. Anharmonicity, the long free paths of sound waves, any electrons' heat and a film's interfaces are left out.", "known_error": "It usually reads low, and it failed its check on films. For about 55 bulk oxide glasses at room temperature, it gave a median 0.8 of the measured value, and 0.65 to 1.1 for eight in ten. About a quarter of those were measured as diffusivities, which we multiplied by our own heat capacities. For 19 oxide and nitride films the median was 0.8 too, but that range was 0.5 to 1.6, and it predicted the changes between one laboratory's films no better than assuming none. In–Zn and In–Ga–Zn oxides read 0.45 to 0.75, and no oxide of Hf or Zr could be checked. Other temperatures are nearly unchecked, and the cold values can be much lower still, as Si₃N₄'s was at 100 K.", "at_300_k_w_per_m_k": 1.07, "along_x_y_and_z_at_300_k_w_per_m_k": [1.04, 1.02, 1.16], "by_temperature_w_per_m_k": {"100 K": 0.496, "150 K": 0.719, "200 K": 0.88, "250 K": 0.994, "300 K": 1.07, "400 K": 1.17, "500 K": 1.22, "600 K": 1.26}}, "dielectric_response": {"method": "Perturbation theory in r²SCAN+rVV10 by our DFT code, on a shifted 2×2×2 mesh, with the ions' part from the harmonic modes at Γ. One soft mode can dominate that part in a cell.", "known_error": "These weren't themselves checked against measurements. In 356 oxide cells both constants were a median 2% above those of a method in VASP, whose static constant erred by about 25% against measured oxides. That one was 1.6 to 1.8 times too high for five of nine films with much La or Zr, and only 0.4 to 0.6 of the four highest measured constants, those of Nb₂O₅, SrTa₂O₆, LaLuO₃ and a bismuth borate.", "electronic_dielectric_constant": 4.72, "static_dielectric_constant": 26.3, "mean_born_charges_e": {"Al": 3.19, "Hf": 4.86, "O": -2.55, "Ti": 5.08, "Zr": 5.24}}, "notes_on_the_results": {"remarks": ["1 of the 6 melts showed Bragg peaks at first, and ended amorphous only when cooled again, faster."]}, "run_times": ["r²SCAN+rVV10 relaxation, perturbation theory with a field and Allen–Feldman sums in our DFT code (100 atoms): 521 s on 16 vCPUs (AMD EPYC)."]}